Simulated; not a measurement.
{"formula": "C5H2N4", "space_group": "Pca2_1", "property": "band gap", "method": {"name": "HSE06, without phonons or spin–orbit coupling, but for the values that name the coupling", "program": "dft", "known_error": ""}, "values": {"band_gap_eV": 3.41, "gap_type": "direct", "valence_top_at": "Γ", "conduction_bottom_at": "Γ", "least_direct_gap_eV": 3.41, "band_gap_with_spin_orbit_eV": 3.41}, "structure": {"cell": {"a": 13.097, "b": 5.719, "c": 6.873}, "sites": [["C", "4a", 0.0067, 0.0107, -0.0044], ["C", "4a", 0.0768, 0.4102, 0.1723], ["C", "4a", 0.1124, 0.0532, 0], ["C", "4a", 0.1509, 0.2513, 0.0931], ["C", "4a", 0.1745, 0.8849, 0.9091], ["H", "4a", 0.1947, 0.198, 0.5658], ["H", "4a", 0.2336, 0.4604, 0.6807], ["N", "4a", 0.0149, 0.5313, 0.2363], ["N", "4a", 0.0796, 0.0314, 0.4911], ["N", "4a", 0.2214, 0.7428, 0.829], ["N", "4a", 0.2481, 0.3049, 0.1162]], "relaxed_in": "r²SCAN+rVV10", "starting_structure": "a measured one from the Crystallography Open Database"}, "ground_state": {"method": "r²SCAN+rVV10", "program": "dft", "energy_above_hull_meV_per_atom": 398, "band_gap_eV": 2.62, "magnetic_order": "none"}, "notes_on_the_results": {"notes": ["Spin–orbit coupling doesn't change the gap in r²SCAN on this structure, and so is taken not to change HSE06's.", "The remaining notes are on the crystal's structure and ground state.", "Its volume ends 6% smaller than in the measured structure from which it began. The calculation leaves out thermal and zero-point expansion."]}, "run_times": {"this_property": ["HSE06 single point with band energies (44 atoms, 16 k-points, bands at 4 k-points): 26 s on 16 vCPUs (AMD EPYC).", "r²SCAN single point (44 atoms, 16 k-points): 22 s on 4 vCPUs (Intel Xeon).", "r²SCAN single point (44 atoms, 80 k-points): 25 s on 16 vCPUs (Intel Xeon).", "r²SCAN single point with band energies (44 atoms, 16 k-points, bands at 58 k-points): 28 s on 16 vCPUs (Intel Xeon).", "r²SCAN single point with band energies (44 atoms, 16 k-points, bands at 4 k-points): 33 s on 4 vCPUs (Intel Xeon).", "r²SCAN+SOC single point with band energies (44 atoms, 16 k-points, with a search for the band edges over many further k-points): 3.3 min on 16 vCPUs (Intel Xeon).", "Together these used 78 vCPU-minutes.", "Of these, the runs added for a study of the band edges with spin–orbit coupling (methods run: r²SCAN, r²SCAN+SOC) used 71 vCPU-minutes.", "A calculation may also rest on runs that weren't added for it."]}}